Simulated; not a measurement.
{"formula": "Li3GdI2Br4", "space_group": "C2", "property": "refractive index and optical absorption", "method": {"name": "r²SCAN+rVV10 by independent particles, moved to HSE06's gap, without excitons, local fields, phonons or spin–orbit coupling", "program": "dft", "known_error": "We have no test on magnets, and in our tests on 54 other crystals with direct gaps over 1.2 eV, it missed the refractive index measured below the gap by 3% on average."}, "notes": ["In a magnet one shift for all transitions is crude, and those within an ion's own shell, which colour many such crystals, are missing. If p, d or f levels of I form a band edge, spin–orbit coupling mixes them, which can brighten a weak or forbidden transition, though not one that parity forbids, and can shrink the spread between polarisations. r²SCAN+rVV10 misplaces the f levels of Gd, so the transitions from or to them are unreliable.", "Spin–orbit coupling, which is left out, narrows the band gap by an estimated 0.29 eV, and may move the onsets by as much.", "The onsets rest on HSE06's gap, which is too narrow in such halides, and leave out excitons, which lower a real edge and so take back part of that error. In our tests on five, that gap lay from 1.5 eV under the measured edge of absorption to 0.3 above it.", "Coordinates of k are in the reciprocal axes of the conventional cell.", "The remaining notes are on the crystal's structure and ground state.", "The gap of a halide in r²SCAN+rVV10 is typically 25 to 35% too narrow, by our tests.", "With spin–orbit coupling a gap in r²SCAN+rVV10 is usually too narrow, so it needn't be nearer the real one than the gap without.", "r²SCAN+rVV10 can choose the wrong magnetic order, or give one to a crystal that really has none."], "caution": "The crystal's structure or ground state is in some doubt; see the notes after the results.", "structure": {"cell": {"a": 7.008, "b": 12.172, "c": 6.951, "beta": 107.6}, "sites": [["Li", "2a", 0, 0.0049, 0], ["Li", "2a", 0, 0.3599, 0], ["Li", "2b", 0, 0.5, 0.5], ["Gd", "2a", 0, 0.6822, 0], ["I", "4c", 0.2305, 0.1778, 0.2666], ["Br", "4c", 0.2262, 0.5109, 0.2403], ["Br", "4c", 0.2409, 0.853, 0.2287]], "relaxed_in": "r²SCAN+rVV10", "starting_structure": "a calculated one, made by putting other elements into a structure from the Materials Project or the Crystallography Open Database and relaxing it with the learned potential PET-OMat"}, "values": {"refractive_index_at_long_wavelengths": 1.87, "electronic_permittivity": 3.48, "refractive_index_at_589_nm": 1.9, "refractive_index_at_589_nm_by_polarisation": {"at 51° from c": 1.88, "along b": 1.9, "at 33° from a": 1.93}, "birefringence_at_long_wavelengths": 0.046, "birefringence_at_589_nm": 0.054, "abbe_number": 33, "onset_of_direct_absorption_at_1_per_μm_eV": 4.48, "onset_above_band_gap_eV": 0.46, "onset_of_direct_absorption_at_10_per_μm_eV": 5.7, "direct_absorption_at_589_nm_per_μm": 0, "efficiency_of_an_ideal_solar_cell_0.5_μm_thick_by_direct_absorption_percent": 0.0}, "ground_state": {"method": "r²SCAN+rVV10", "program": "dft", "energy_above_hull_meV_per_atom": 23, "magnetic_order": "ferromagnetic", "kind_of_order_is_decided_in_this_method": false}, "notes_on_the_results": {"notes": ["Every transition is moved up by 1.53 eV, which makes the least direct gap 4.17 eV, as in HSE06. The band gap in HSE06 is 4.02 eV, and without phonons nothing is absorbed between the two.", "The transition across r²SCAN+rVV10's least direct gap, at the zone-boundary point k = (0, 1, 0), is forbidden or nearly so: its Kane energy 2|p|²/m is under 0.01 eV. The first transition at that point whose mean Kane energy is 1 eV or more lies 2.19 eV higher.", "Direct absorption that is under 1 per μm, but can still matter in a thick piece, begins at the least direct gap of 4.17 eV.", "Some polarisation reaches 1 per μm at 4.38 eV, and at 4.71 eV all of them do, a spread of 0.34 eV. The first polarisation lies at 49° from a and the last along b, 90° apart. In between, the strongest absorption falls back to 1.3 per μm, at 4.62 eV.", "Up to 11 eV, the mean ε₂, smoothed by 0.1 eV, has 5 peaks, of which the lowest in energy and the most prominent are 0.33 at 4.9 eV, 3.0 at 6.8 eV, 4.4 at 7.7 eV and 6.4 at 9.1 eV.", "The remaining notes are on the crystal's structure and ground state.", "The magnetic order is undecided, since the lowest states are too close to rank with confidence."]}, "run_times": {"this_property": ["HSE06 single point with band energies (10 atoms, 3×3×3 k-mesh, bands at 8 k-points, spin-polarised): 42 s on 16 vCPUs (Intel Xeon).", "r²SCAN+rVV10 single point with independent-particle optics (10 atoms, 160 k-points, 80-point k-mesh for the optics, 111 bands, k·p interpolation between the k-points, spin-polarised): 2.2 min on 16 vCPUs (Intel Xeon).", "r²SCAN+rVV10 single point with independent-particle optics (10 atoms, 160 k-points, 1 k-point for the optics, 34 empty bands, spin-polarised): 2.0 min on 16 vCPUs (Intel Xeon).", "Together these used 78 vCPU-minutes."]}}